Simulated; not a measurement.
{"material": "Ru(0001) on BiOCl(001) (matlockite structure)", "family": "metal films on oxides and halides", "design": {"metal": "Ru(0001)", "substrate": "BiOCl(001)"}, "interface": "Ru(0001) on BiOCl(001) (matlockite structure)", "metal_structure": "hcp", "model": "A clean film on a clean face, at 0 K. It is strained to a common cell with at least six of its atoms to a layer, and never to a smaller one or a multiple of that, even where the two lattices match, so it usually meets the face at many different sites. The work of adhesion is the work to part them, or twice the metal's surface energy if that is less. The contact angle follows from it by the Young–Dupré equation.", "method": "r²SCAN+rVV10 with PAW at 450 eV, in the DFT code. The learned potential PET-MAD searched for the face's reconstruction and the film's placing, and DFT relaxed the lowest that it found, with the ceramic's lower half held and the film's outer layers rigid. There is no dipole correction. Each material's crystal and surface energy, and an insulator's band edges, were calculated once beforehand, and aren't among this design's timed runs.", "check_against_measurements": {"summary": "The work of adhesion was compared with published wetting, mostly read at second hand (Harding 1970, Ogino 1973, Li 1992, Gladkikh 2015, and others). Nearly all is of liquid drops, whose works were divided by 0.78, the median ratio of the liquids' measured tensions to the calculated surface energies. On 46 pairs, changes were 0.73 J/m² off, against 0.84 for predicting none, but changes of substrate alone were no better than predicting none, and Fe, Co and Ni on silica came out about 1 J/m² too low. So the least change is supported only for a change of metal. A single contact angle, fitted to all pairs, does better, at 0.60. Pairs that reacted in the laboratory were left out, though some are allowed here, such as Ti on MgO. The angle was not scored, and the height and the barrier are unchecked. Three pairs that were found later, on Y₂O₃ and BaTiO₃, were missed by 0.4 to 0.6 J/m², and leave those figures nearly as they are. Only 16 of the listed crystals were compared, so the rest are unchecked, as are films of Sb, Bi and compounds.", "properties": {"work of adhesion": {"bar": "missed, with an error in a change of 0.73 J/m² where at most 0.45 was allowed, and 73% of signs right where 80% were needed", "least_change_taken_as_resolved": "0.8 J/m²"}}, "failed": {"a work of adhesion's change between two substrates": "an error in a change of 0.68 J/m², against a bar of 0.45 and 0.60 for predicting no change"}}, "warnings": ["A barrier below about 1 eV may be no barrier at all, since r²SCAN's Fermi level stops near its own conduction edge, which lies up to 0.8 eV below HSE06's.", "There is no spin–orbit coupling, which weakens the bonds of metallic bismuth, and lowers the conduction edge of a compound of lead or bismuth."], "caution": "Some of these results are doubtful; see the notes after them.", "work_of_adhesion_J_per_m2": 0.63, "work_to_part_J_per_m2": 0.63, "work_to_part_before_sides_relax_J_per_m2": 0.66, "work_to_part_by_PET_MAD_J_per_m2": 0.27, "contact_angle_degrees": 144, "metal_surface_energy_J_per_m2": 3.24, "ceramic_surface_energy_mean_of_both_faces_J_per_m2": 0.21, "first_layer_above_highest_ceramic_atom_angstrom": 2.43, "first_layer_to_nearest_ceramic_atom": {"Ru–Cl": {"least_angstrom": 2.53, "mean_angstrom": 2.93}, "Ru–Bi": {"least_angstrom": 3.94, "mean_angstrom": 4.15}, "Ru–O": {"least_angstrom": 5.1, "mean_angstrom": 5.2}}, "in_the_top_angstrom_of_a_cell_of_the_bare_face": "1 Cl", "area_angstrom2": 75.5, "film_principal_strains": [0.0196, -0.0189], "angle_as_laid_between_film_shortest_in_plane_bond_and_face_shortest_repeat_degrees": 14.0, "k_mesh": [5, 2, 1], "electron_barrier_with_HSE06_edges_eV": -0.05, "ceramic_HSE06_gap_on_its_mesh_eV": 3.64, "barrier_range_over_the_middle_atoms_eV": 0.19, "barrier_definition": "The bulk's HSE06 conduction edge, lined up on the electrostatic potential at the slab's middle atoms, less the slab's r²SCAN+rVV10 Fermi level. The range is the span of those atoms' line-ups. That span is between single sites of a thin, relaxed slab, and isn't the mean's error. In 173 test designs the innermost atoms alone moved the mean by at most about 0.25 eV.", "bulk_HSE06_and_r2SCAN_edges_seconds_on_16_CPUs": 21, "crystals": ["BiOCl is indexed in P4/nmm, with a = 3.887 Å, c = 7.375 Å, as DFT relaxed it. It started from the Crystallography Open Database's entry 4509949, which PET-MAD relaxed first."], "structure_relaxed_by_PET_MAD": {"cell_angstrom": [[3.887, 3.887, 0.0], [-7.774, 11.661, 0.0], [0.0, 0.0, 32.497]], "elements": ["Cl", "Cl", "Cl", "Cl", "Cl", "Bi", "Bi", "Bi", "Bi", "Bi", "O", "O", "O", "O", "O", "O", "O", "O", "O", "O", "Bi", "Bi", "Bi", "Bi", "Bi", "Cl", "Cl", "Cl", "Cl", "Cl", "Cl", "Cl", "Cl", "Cl", "Cl", "Bi", "Bi", "Bi", "Bi", "Bi", "O", "O", "O", "O", "O", "O", "O", "O", "O", "O", "Bi", "Bi", "Bi", "Bi", "Bi", "Cl", "Cl", "Cl", "Cl", "Cl", "Ru", "Ru", "Ru", "Ru", "Ru", "Ru", "Ru", "Ru", "Ru", "Ru", "Ru", "Ru", "Ru", "Ru", "Ru", "Ru", "Ru", "Ru", "Ru", "Ru", "Ru", "Ru", "Ru", "Ru", "Ru", "Ru", "Ru", "Ru", "Ru", "Ru", "Ru", "Ru", "Ru", "Ru", "Ru", "Ru", "Ru", "Ru", "Ru", "Ru", "Ru", "Ru", "Ru", "Ru", "Ru", "Ru", "Ru", "Ru"], "positions_angstrom": [[-1.946, 7.771, 5.5], [-1.946, 11.658, 5.5], [-5.833, 11.658, 5.5], [1.941, 3.884, 5.5], [-1.946, 3.884, 5.5], [-3.888, 9.715, 6.869], [-3.888, 13.602, 6.869], [-0.002, 1.941, 6.869], [-0.002, 5.828, 6.869], [-0.002, 9.715, 6.869], [-3.888, 7.771, 8.122], [-3.888, 11.658, 8.122], [-3.888, 15.545, 8.122], [-0.002, 3.884, 8.122], [-0.002, 7.771, 8.122], [-1.945, 9.715, 8.122], [-5.832, 9.715, 8.122], [-5.832, 13.602, 8.122], [1.942, 5.828, 8.122], [-1.945, 5.828, 8.122], [-1.946, 7.771, 9.376], [-1.946, 11.658, 9.376], [-5.833, 11.658, 9.376], [1.941, 3.884, 9.376], [-1.946, 3.884, 9.376], [-3.887, 9.717, 10.712], [-3.887, 13.604, 10.712], [-0.0, 1.943, 10.712], [0.0, 5.83, 10.712], [-3.887, 5.83, 10.712], [-1.958, 7.779, 13.016], [-1.932, 11.64, 13.012], [-5.808, 11.641, 12.978], [1.946, 3.894, 12.961], [-1.962, 3.909, 12.986], [-3.888, 9.707, 14.269], [-3.883, 13.597, 14.202], [0.007, 1.956, 14.177], [-0.012, 5.84, 14.218], [-0.011, 9.719, 14.279], [-3.904, 7.762, 15.601], [-3.879, 11.668, 15.543], [-3.882, 15.556, 15.485], [0.004, 3.89, 15.498], [-0.002, 7.765, 15.566], [-1.957, 9.7, 15.603], [-5.84, 9.716, 15.55], [-5.827, 13.608, 15.488], [1.955, 5.839, 15.497], [-1.937, 5.839, 15.559], [-1.936, 7.758, 16.789], [-1.969, 11.678, 16.783], [-5.852, 11.683, 16.725], [1.958, 3.896, 16.7], [-1.92, 3.865, 16.738], [-4.03, 9.765, 18.204], [-3.876, 13.749, 18.167], [-0.055, 1.866, 18.142], [0.175, 5.832, 18.176], [0.007, 9.587, 18.224], [-0.426, 11.181, 20.668], [1.504, 13.09, 20.67], [-1.042, 13.783, 20.612], [0.895, 15.707, 20.671], [-1.722, 16.352, 20.661], [-3.691, 14.378, 20.588], [-4.292, 17.039, 20.585], [-2.376, 18.949, 20.66], [-4.966, 19.61, 20.665], [-3.066, 21.52, 20.592], [-5.625, 22.201, 20.678], [-7.534, 20.288, 20.62], [0.009, 12.672, 22.707], [1.961, 14.618, 22.724], [-0.636, 15.264, 22.714], [-2.564, 13.34, 22.681], [-1.267, 17.864, 22.709], [-3.236, 15.903, 22.668], [-3.871, 18.494, 22.711], [-1.914, 20.462, 22.671], [-4.503, 21.093, 22.716], [-6.468, 19.139, 22.68], [-5.148, 23.694, 22.707], [-7.103, 21.737, 22.722], [-0.424, 11.173, 24.869], [1.519, 13.116, 24.869], [-1.072, 13.764, 24.869], [0.872, 15.708, 24.869], [-1.72, 16.356, 24.869], [-3.663, 14.412, 24.869], [-4.311, 17.003, 24.869], [-2.368, 18.947, 24.869], [-4.959, 19.594, 24.869], [-3.015, 21.538, 24.869], [-5.607, 22.186, 24.869], [-7.55, 20.242, 24.869], [0.008, 12.684, 26.997], [1.951, 14.628, 26.997], [-0.64, 15.276, 26.997], [-2.584, 13.332, 26.997], [-1.288, 17.867, 26.997], [-3.231, 15.924, 26.997], [-3.879, 18.515, 26.997], [-1.936, 20.458, 26.997], [-4.527, 21.106, 26.997], [-6.47, 19.163, 26.997], [-5.175, 23.697, 26.997], [-7.118, 21.754, 26.997]]}, "structure_relaxed_by_DFT": {"cell_angstrom": [[3.887, 3.887, 0.0], [-7.774, 11.661, 0.0], [0.0, 0.0, 32.497]], "elements": ["Cl", "Cl", "Cl", "Cl", "Cl", "Bi", "Bi", "Bi", "Bi", "Bi", "O", "O", "O", "O", "O", "O", "O", "O", "O", "O", "Bi", "Bi", "Bi", "Bi", "Bi", "Cl", "Cl", "Cl", "Cl", "Cl", "Cl", "Cl", "Cl", "Cl", "Cl", "Bi", "Bi", "Bi", "Bi", "Bi", "O", "O", "O", "O", "O", "O", "O", "O", "O", "O", "Bi", "Bi", "Bi", "Bi", "Bi", "Cl", "Cl", "Cl", "Cl", "Cl", "Ru", "Ru", "Ru", "Ru", "Ru", "Ru", "Ru", "Ru", "Ru", "Ru", "Ru", "Ru", "Ru", "Ru", "Ru", "Ru", "Ru", "Ru", "Ru", "Ru", "Ru", "Ru", "Ru", "Ru", "Ru", "Ru", "Ru", "Ru", "Ru", "Ru", "Ru", "Ru", "Ru", "Ru", "Ru", "Ru", "Ru", "Ru", "Ru", "Ru", "Ru", "Ru", "Ru", "Ru", "Ru", "Ru", "Ru", "Ru"], "positions_angstrom": [[-1.946, 7.771, 5.5], [-1.946, 11.658, 5.5], [-5.833, 11.658, 5.5], [1.941, 3.884, 5.5], [-1.946, 3.884, 5.5], [-3.888, 9.715, 6.869], [-3.888, 13.602, 6.869], [-0.002, 1.941, 6.869], [-0.002, 5.828, 6.869], [-0.002, 9.715, 6.869], [-3.888, 7.771, 8.122], [-3.888, 11.658, 8.122], [-3.888, 15.545, 8.122], [-0.002, 3.884, 8.122], [-0.002, 7.771, 8.122], [-1.945, 9.715, 8.122], [-5.832, 9.715, 8.122], [-5.832, 13.602, 8.122], [1.942, 5.828, 8.122], [-1.945, 5.828, 8.122], [-1.946, 7.771, 9.376], [-1.946, 11.658, 9.376], [-5.833, 11.658, 9.376], [1.941, 3.884, 9.376], [-1.946, 3.884, 9.376], [-3.887, 9.717, 10.712], [-3.887, 13.604, 10.712], [0.0, 1.943, 10.712], [0.0, 5.83, 10.712], [-3.887, 5.83, 10.712], [-1.955, 7.776, 12.99], [-1.938, 11.644, 12.99], [-5.817, 11.646, 12.968], [1.944, 3.887, 12.954], [-1.956, 3.899, 12.97], [-3.885, 9.708, 14.322], [-3.891, 13.594, 14.286], [0.002, 1.946, 14.271], [-0.009, 5.828, 14.291], [-0.006, 9.714, 14.325], [-3.903, 7.759, 15.602], [-3.883, 11.666, 15.568], [-3.888, 15.547, 15.532], [0.0, 3.882, 15.54], [0.003, 7.766, 15.575], [-1.958, 9.699, 15.601], [-5.838, 9.716, 15.57], [-5.833, 13.601, 15.538], [1.948, 5.829, 15.535], [-1.936, 5.834, 15.574], [-1.935, 7.759, 16.826], [-1.958, 11.671, 16.819], [-5.85, 11.664, 16.79], [1.951, 3.892, 16.777], [-1.935, 3.866, 16.796], [-3.988, 9.731, 18.203], [-3.858, 13.705, 18.163], [-0.07, 1.864, 18.134], [0.122, 5.865, 18.16], [-0.007, 9.612, 18.212], [-0.427, 11.187, 20.661], [1.511, 13.083, 20.663], [-1.051, 13.775, 20.618], [0.894, 15.7, 20.669], [-1.716, 16.357, 20.664], [-3.681, 14.389, 20.61], [-4.295, 17.03, 20.608], [-2.378, 18.947, 20.662], [-4.96, 19.613, 20.663], [-3.055, 21.52, 20.615], [-5.627, 22.196, 20.67], [-7.528, 20.278, 20.625], [0.02, 12.674, 22.683], [1.954, 14.615, 22.714], [-0.627, 15.278, 22.709], [-2.568, 13.32, 22.673], [-1.289, 17.853, 22.703], [-3.216, 15.907, 22.668], [-3.859, 18.514, 22.701], [-1.92, 20.442, 22.675], [-4.525, 21.083, 22.707], [-6.453, 19.148, 22.679], [-5.162, 23.683, 22.697], [-7.101, 21.747, 22.695], [-0.424, 11.178, 24.818], [1.519, 13.121, 24.818], [-1.072, 13.769, 24.818], [0.871, 15.712, 24.818], [-1.72, 16.36, 24.818], [-3.663, 14.417, 24.818], [-4.311, 17.008, 24.818], [-2.368, 18.952, 24.818], [-4.959, 19.599, 24.818], [-3.015, 21.543, 24.818], [-5.607, 22.191, 24.818], [-7.55, 20.247, 24.818], [0.008, 12.689, 26.946], [1.951, 14.633, 26.946], [-0.64, 15.281, 26.946], [-2.584, 13.337, 26.946], [-1.288, 17.872, 26.946], [-3.231, 15.928, 26.946], [-3.879, 18.52, 26.946], [-1.936, 20.463, 26.946], [-4.527, 21.111, 26.946], [-6.47, 19.168, 26.946], [-5.175, 23.702, 26.946], [-7.118, 21.759, 26.946]]}, "notes_on_the_results": {"known_limit": "The size of a negative barrier is unsure. Such a value says only that this method finds no barrier, with r²SCAN+rVV10's Fermi level above even HSE06's bulk conduction edge. Electrons can then enter the ceramic and bend its bands over 1 to 3 nm, so the value depends on the depth at which it's read, which here is the middle of a thin slab. On TiO₂ and titanates, and less so on NaTaO₃ and WO₃, a negative value may come more from the line-up than from bending, as it depends on which atoms place the edge. Which atoms place the edge correctly wasn't established.", "warnings": ["The ceramic itself would cleave for less than the work of adhesion, at 0.43 J/m²."]}, "run_times": ["search of a film's placings with PET-MAD (108 atoms): 53 s on 16 vCPUs (AMD EPYC).", "r²SCAN+rVV10 relaxation of a slab, 5 runs (48 to 108 atoms): 31 to 250 s each on 16 vCPUs (AMD EPYC, Intel Xeon).", "r²SCAN+rVV10 levels of a slab (108 atoms): 80 s on 16 vCPUs (AMD EPYC)."]}